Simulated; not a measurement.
{"formula": "Sr2RuGa3", "space_group": "P6_3/mmc", "property": "optical response and colour of a metal", "method": {"name": "r²SCAN", "program": "dft", "known_error": "In our tests on 21 metals, its reflectance near 633 nm missed the measured one by 4 percentage points in the median, but by 19 to 28 in copper, TiN and AuAl₂, and in an earlier test by 38 in VN."}, "notes": ["The spectrum is that of independent particles, without local fields or spin–orbit coupling. The free electrons' damping isn't calculated, but taken as 0.1 eV. The transitions between bands are smeared by 0.1 eV, and their lifetimes, which would smooth peaks and dips, are left out.", "A reflectance is a flat surface's at normal incidence, and the colour is that of its mirror reflection in daylight. They and ε are means over polarisations. The film is free-standing and has that mean ε, and the sunlight is AM1.5G. The sphere is far smaller than the wavelength, and a value for a range is a mean over photon energy.", "The lowest plasmon is taken as the first energy at which ε₁ rises through zero with an ε₂ under 2, or under 5 if that zero is sharp. The strongest peak of energy loss can lie far higher. Over 8 eV ε₁ often grazes zero, so the plasmon can be many eV wide, and another zero could have counted. Its energy hasn't been tested against measurement."], "values": {"unscreened_plasma_energy_of_free_electrons_eV": 3.09, "least_unscreened_plasma_energy_over_polarisations_eV": 3.03, "polarisation_of_plasmon_and_onset": "none, as they are those of the mean ε", "lowest_plasmon_eV": 12.78, "interband_onset_eV": null, "reflectance_percent": {"450 nm": 50, "550 nm": 54, "633 nm": 56, "650 nm": 56}, "permittivity_at_633_nm": {"ε1": 1.8, "ε2": 23}, "interband_ε2": {"0.5 eV": 58, "0.75 eV": 39, "1 eV": 19, "1.25 eV": 19, "1.5 eV": 18, "2 eV": 22, "3 eV": 10, "5 eV": 7.0}, "colour_CIELAB": {"L*": 78, "a*": 1, "b*": 4, "C*": 4}, "sunlight_absorbed_by_an_opaque_piece_percent": 46, "daylight_through_a_10_nm_film_percent": 25, "width_of_hyperbolic_range_eV": 0.0, "absorption_of_a_small_sphere_in_water_um2_per_um3": {"400 to 700 nm": 18, "700 to 1350 nm": 5.8}, "mean_interband_ε2_from_800_to_2500_nm": 28}, "structure": {"cell": {"a": 5.85, "c": 8.76}, "sites": [["Sr", "4f", "1/3", "2/3", 0.0485], ["Ru", "2a", 0, 0, 0], ["Ga", "6h", 0.8502, 0.7004, 0.25]], "relaxed_in": "r²SCAN", "starting_structure": "a calculated one from the Alexandria database"}, "ground_state": {"method": "r²SCAN", "program": "dft", "energy_above_hull_meV_per_atom": 63, "magnetic_order": "none"}, "notes_on_the_results": {"notes": ["The free electrons' plasma energy is 3.09 eV (3.1 across c and 3.0 along c). The mean ε₁ first rises through zero at 1.11 eV, but with an ε₂ of 18 that is too damped to count as a plasmon. The lowest zero that is sharp, or has little loss, is the plasmon at 12.78 eV.", "Up to 8 eV, the mean ε₂ of the transitions between bands has a local peak of 23 at 1.9 eV. It is already over 1 at 0.3 eV, the lowest energy that is looked at, so no onset is given. A clear window, in which it stays under 1 just above the plasmon, is looked for only where the plasmon lies under 5 eV.", "At 633 nm, by axis, ε is 5.1 + 28i across c and −4.8 + 12i along c.", "The absorption of a small sphere of it in water has no strong, clear peak between 0.5 and 5 eV, but rises to 67 μm² per μm³ by 5 eV. The sphere's plasmon needs ε₁ near −3.5 and a small ε₂.", "From 1.04 eV to 2.06 eV, ε₁ is negative for one polarisation and positive for another, and that is the widest of several such stretches. But to count as hyperbolic it has to be larger in size than ε₂ in both, and no such range is 0.05 eV wide. Within that stretch it comes nearest at 1.56 eV, where ε is 13 + 17i across c and −11 + 20i along c."]}, "run_times": {"this_property": ["r²SCAN single point with independent-particle optics (12 atoms, 320 k-points, 182 bands, k·p interpolation between the k-points): 98 s on 4 vCPUs (AMD EPYC)."]}}